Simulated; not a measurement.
{"formula": "Pt9Cu2Zn", "space_group": "P4/mmm", "property": "plasma frequency and Fermi velocity", "method": {"name": "r²SCAN", "program": "The DFT code and BoltzTraP2 26.3.1", "known_error": "In our tests on 28 metals, its plasma frequencies missed the measured ones by 13% in the median and were mostly too high, most of all in the magnets Fe and FeSn, at 1.7 and 2.6 times the measured."}, "notes": ["BoltzTraP2 interpolated the bands from 13685 irreducible k-points. The sums over the Fermi surface are at 300 K, without spin–orbit coupling. The plasma frequency is Drude's, unscreened. All electrons are taken to have one mean free path λ, which isn't calculated. Correlations that make electrons heavier are left out."], "values": {"plasma_frequency_eV": 5.45, "rms_fermi_velocity_1e5_m_per_s": 4.72, "resistivity_times_mean_free_path_1e-16_ohm_m2": 8.72, "lowest_plasma_frequency_eV": 5.19, "highest_plasma_frequency_eV": 5.57, "resistivity_times_mean_free_path_along_best_axis_1e-16_ohm_m2": 8.3, "resistivity_times_mean_free_path_along_worst_axis_1e-16_ohm_m2": 9.7}, "structure": {"cell": {"a": 3.874, "c": 11.622}, "sites": [["Pt", "1a", 0, 0, 0], ["Pt", "2e", 0, 0.5, 0.5], ["Pt", "2g", 0, 0, 0.3339], ["Pt", "4i", 0, 0.5, 0.1682], ["Cu", "2h", 0.5, 0.5, 0.3348], ["Zn", "1c", 0.5, 0.5, 0]], "relaxed_in": "r²SCAN", "starting_structure": "a calculated one from the Alexandria database"}, "ground_state": {"method": "r²SCAN", "program": "dft", "energy_above_hull_meV_per_atom": 0, "magnetic_order": "none"}, "notes_on_the_results": {"notes": ["The plasma frequency is 5.57 eV in the ab plane and 5.19 along c, with a root mean square of 5.45. On their own k-mesh, these sums have 0.74 states per eV and atom at the Fermi level.", "The resistivity times λ is 8.30 × 10⁻¹⁶ Ω m² in the ab plane and 9.70 along c, with a harmonic mean of 8.72."]}, "run_times": {"this_property": ["r²SCAN single point with band energies (12 atoms, 256 k-points, bands at 56 k-points): 17 s on 4 vCPUs (Intel Xeon).", "r²SCAN single point with band energies, 36 runs (12 atoms, 256 k-points): from 12 s (bands at 612 k-points) to 51 s (bands at 805 k-points) on 16 vCPUs, summing to 15 min.", "BoltzTraP2, band interpolation and Boltzmann transport, 5 runs (12 atoms): from 10 s (9 bands, 56 irreducible k-points) to 47 s (12 bands, 1,836 irreducible k-points) on 4 vCPUs (Intel Xeon), summing to 1.7 min.", "BoltzTraP2, band interpolation and Boltzmann transport, 2 runs (12 atoms, 12 bands): 1.7 min (5,100 irreducible k-points) and 10 min (13,685 irreducible k-points) on 32 vCPUs (AMD EPYC).", "Together these used 10 vCPU-hours."]}}